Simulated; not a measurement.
{"material": "amorphous SiTiO₄ on GaN", "family": "amorphous insulators on GaN and silicon carbide", "design": {"channel": "GaN", "host": "Si", "guest": "Ti", "share": 0.5, "nitrogen": 0}, "what": "one periodic stack of amorphous SiTiO₄ and GaN(0001), with two interfaces", "formula": "Ga120Ti19H18N120O85Si19", "method": "Quenched from the melt with the learned potential PET-MAD, and partly relaxed in r²SCAN with the channel's inner planes held. The barriers use this stack's line-up, HSE06 edges for the channel, and dielectric-dependent PBE0 edges for the vibrating glass. The channel is two mirrored halves, whose backs are capped with hydrogen and face each other across a gap.", "check_against_measurements": {"summary": "Barriers for holes were compared with 18 photoemission values from three groups, mostly of simple oxides on GaN. A change of insulator within one group's values was 0.63 eV off, against 1.03 eV for predicting no change, but among the metal oxides alone it was hardly better than predicting no change. Barriers for electrons failed the same check (1.6 eV off, no better than no change), and oxynitrides, the interface's own dipole and the other properties are unchecked.", "properties": {"barrier for holes": {"bar": "missed, with an error in a change of 0.63 eV, where 0.5 was allowed and predicting no change gives 1.03", "least_change_taken_as_resolved": "0.65 eV"}}, "failed": {"barrier for electrons": "an error in a change of 1.63 eV, against a bar of 0.50 and 1.60 for predicting no change"}}, "known_limit": "Against 12 measured cases on GaN and SiC, ten of this method's conduction edges were within about 0.8 eV, as often high as low. MgO's was about 3 eV too low, and that of an oxide of Al and Ti 1.5 eV too high. So a change in the barrier for electrons between insulators was no better than predicting none.", "caveats": ["By our own rule, a cell is partly crystallised if its cations' strongest Bragg peak is over half a perfect crystal's. Glassy ones have 0.15 to 0.4 of it, and some lie between.", "The hybrid's gaps of these glasses can miss those of real films by about 2 eV either way. Silica's is 9.9 eV against a measured 8.9 (Afanas'ev and Stesmans, 2000), and MgO's barriers on GaN are 2.3 eV for holes and 0.1 for electrons, against a measured 1.2 and 2.8 (Supardan and colleagues, 2019)."], "against_photoemission": "This very pair wasn't compared. In the check's SiO₂ on GaN, the barrier for holes is within 0.1 eV of the median of 2 series of measurements (whose values span 1.2 eV). In the check's TiO₂ on GaN, the insulator's conduction edge over the channel's valence edge is 0.53 eV above one group's measured value, and the barrier for holes is 0.34 eV above one group's measured value. This design may miss by another amount.", "quench_ps": 13.8, "partly_crystallised": false, "strongest_bragg_peak_of_the_cations": 0.271, "barriers_ev": {"electrons": 1.592, "holes": 1.832}, "r2scan_gap_at_one_k_point_ev": 2.267, "largest_force_left_ev_angstrom": 0.076, "structure_from_learned_potential": {"lattice_angstrom": [[9.567, 5.524, 0.0], [-9.567, 5.524, 0.0], [0.0, 0.0, 47.861]], "sites_fractional": [["Ga", 0.0042, 0.5137, 0.5866], ["Ga", 0.1702, 0.8397, 0.583], ["Ga", 0.0116, 0.0012, 0.5904], ["Ga", 0.1688, 0.334, 0.5855], ["Ga", 0.3358, 0.6806, 0.5831], ["Ga", 0.3324, 0.1823, 0.5859], ["Ga", 0.4953, 0.5071, 0.5858], ["Ga", 0.6576, 0.8155, 0.5844], ["Ga", 0.5129, 0.0051, 0.5905], ["Ga", 0.6661, 0.3381, 0.5876], ["Ga", 0.8333, 0.6649, 0.586], ["Ga", 0.8528, 0.173, 0.5881], ["N", 0.1688, 0.6757, 0.5709], ["N", 0.3421, 0.0109, 0.5768], ["N", 0.1625, 0.1665, 0.5719], ["N", 0.3285, 0.5076, 0.5718], ["N", 0.5091, 0.8456, 0.5714], ["N", 0.5019, 0.3389, 0.5723], ["N", 0.6724, 0.662, 0.5701], ["N", 0.8353, 0.9932, 0.577], ["N", 0.6793, 0.1739, 0.5756], ["N", 0.8326, 0.4987, 0.5728], ["N", 0.0017, 0.8345, 0.573], ["N", 0.0064, 0.3463, 0.5731], ["Ga", 0.1663, 0.6666, 0.5308], ["Ga", 0.3363, 0.0023, 0.5328], ["Ga", 0.1657, 0.1662, 0.5316], ["Ga", 0.3327, 0.5005, 0.5316], ["Ga", 0.5018, 0.8359, 0.5314], ["Ga", 0.501, 0.3346, 0.5319], ["Ga", 0.6674, 0.6656, 0.5308], ["Ga", 0.834, 0.999, 0.5335], ["Ga", 0.6689, 0.1681, 0.5336], ["Ga", 0.8326, 0.4994, 0.5323], ["Ga", 0.9991, 0.8334, 0.5321], ["Ga", 0.0007, 0.3355, 0.5322], ["N", 0.0, 0.5, 0.5186], ["N", 0.1667, 0.8333, 0.5186], ["N", 0.0, 0.0, 0.5186], ["N", 0.1667, 0.3333, 0.5186], ["N", 0.3333, 0.6667, 0.5186], ["N", 0.3333, 0.1667, 0.5186], ["N", 0.5, 0.5, 0.5186], ["N", 0.6667, 0.8333, 0.5186], ["N", 0.5, 0.0, 0.5186], ["N", 0.6667, 0.3333, 0.5186], ["N", 0.8333, 0.6667, 0.5186], ["N", 0.8333, 0.1667, 0.5186], ["Ga", 0.0, 0.5, 0.4777], ["Ga", 0.1667, 0.8333, 0.4777], ["Ga", 0.0, 0.0, 0.4777], ["Ga", 0.1667, 0.3333, 0.4777], ["Ga", 0.3333, 0.6667, 0.4777], ["Ga", 0.3333, 0.1667, 0.4777], ["Ga", 0.5, 0.5, 0.4777], ["Ga", 0.6667, 0.8333, 0.4777], ["Ga", 0.5, 0.0, 0.4777], ["Ga", 0.6667, 0.3333, 0.4777], ["Ga", 0.8333, 0.6667, 0.4777], ["Ga", 0.8333, 0.1667, 0.4777], ["N", 0.1667, 0.6667, 0.4643], ["N", 0.3333, 1.0, 0.4643], ["N", 0.1667, 0.1667, 0.4643], ["N", 0.3333, 0.5, 0.4643], ["N", 0.5, 0.8333, 0.4643], ["N", 0.5, 0.3333, 0.4643], ["N", 0.6667, 0.6667, 0.4643], ["N", 0.8333, 1.0, 0.4643], ["N", 0.6667, 0.1667, 0.4643], ["N", 0.8333, 0.5, 0.4643], ["N", 0.0, 0.8333, 0.4643], ["N", 1.0, 0.3333, 0.4643], ["Ga", 0.1667, 0.6667, 0.4234], ["Ga", 0.3333, 1.0, 0.4234], ["Ga", 0.1667, 0.1667, 0.4234], ["Ga", 0.3333, 0.5, 0.4234], ["Ga", 0.5, 0.8333, 0.4234], ["Ga", 0.5, 0.3333, 0.4234], ["Ga", 0.6667, 0.6667, 0.4234], ["Ga", 0.8333, 1.0, 0.4234], ["Ga", 0.6667, 0.1667, 0.4234], ["Ga", 0.8333, 0.5, 0.4234], ["Ga", 0.0, 0.8333, 0.4234], ["Ga", 1.0, 0.3333, 0.4234], ["N", 0.0, 0.5, 0.4101], ["N", 0.1667, 0.8333, 0.4101], ["N", 0.0, 0.0, 0.4101], ["N", 0.1667, 0.3333, 0.4101], ["N", 0.3333, 0.6667, 0.4101], ["N", 0.3333, 0.1667, 0.4101], ["N", 0.5, 0.5, 0.4101], ["N", 0.6667, 0.8333, 0.4101], ["N", 0.5, 0.0, 0.4101], ["N", 0.6667, 0.3333, 0.4101], ["N", 0.8333, 0.6667, 0.4101], ["N", 0.8333, 0.1667, 0.4101], ["Ga", 0.0, 0.5, 0.3692], ["Ga", 0.1667, 0.8333, 0.3692], ["Ga", 0.0, 0.0, 0.3692], ["Ga", 0.1667, 0.3333, 0.3692], ["Ga", 0.3333, 0.6667, 0.3692], ["Ga", 0.3333, 0.1667, 0.3692], ["Ga", 0.5, 0.5, 0.3692], ["Ga", 0.6667, 0.8333, 0.3692], ["Ga", 0.5, 0.0, 0.3692], ["Ga", 0.6667, 0.3333, 0.3692], ["Ga", 0.8333, 0.6667, 0.3692], ["Ga", 0.8333, 0.1667, 0.3692], ["N", 0.1667, 0.6667, 0.3558], ["N", 0.3333, 1.0, 0.3558], ["N", 0.1667, 0.1667, 0.3558], ["N", 0.3333, 0.5, 0.3558], ["N", 0.5, 0.8333, 0.3558], ["N", 0.5, 0.3333, 0.3558], ["N", 0.6667, 0.6667, 0.3558], ["N", 0.8333, 1.0, 0.3558], ["N", 0.6667, 0.1667, 0.3558], ["N", 0.8333, 0.5, 0.3558], ["N", 0.0, 0.8333, 0.3558], ["N", 1.0, 0.3333, 0.3558], ["H", 0.3333, 1.0, 0.3345], ["H", 0.1667, 0.1667, 0.3345], ["H", 0.3333, 0.5, 0.3345], ["H", 0.5, 0.8333, 0.3345], ["H", 0.6667, 0.6667, 0.3345], ["H", 0.6667, 0.1667, 0.3345], ["H", 0.8333, 0.5, 0.3345], ["H", 0.0, 0.8333, 0.3345], ["H", 1.0, 0.3333, 0.3345], ["Ga", 0.9891, 0.506, 0.9999], ["Ga", 0.1673, 0.8359, 0.0024], ["Ga", 0.0069, 0.0041, 0.998], ["Ga", 0.1609, 0.3308, 0.9994], ["Ga", 0.3277, 0.6634, 0.0025], ["Ga", 0.3422, 0.1729, 0.9999], ["Ga", 0.4995, 0.5, 0.0005], ["Ga", 0.6656, 0.833, 0.9998], ["Ga", 0.4953, 0.9948, 1.0], ["Ga", 0.6647, 0.3273, 0.0018], ["Ga", 0.8328, 0.6725, 0.0018], ["Ga", 0.8254, 0.1674, 0.9988], ["N", 0.1596, 0.665, 0.0144], ["N", 0.3343, 0.0022, 0.0133], ["N", 0.1727, 0.1697, 0.0132], ["N", 0.3293, 0.4964, 0.0131], ["N", 0.4978, 0.8304, 0.0138], ["N", 0.5044, 0.3387, 0.0148], ["N", 0.6638, 0.6684, 0.0136], ["N", 0.8366, 0.0008, 0.012], ["N", 0.6581, 0.1568, 0.0149], ["N", 0.8261, 0.5032, 0.015], ["N", 0.0028, 0.8387, 0.0143], ["N", 0.9929, 0.3369, 0.0116], ["Ga", 0.1649, 0.666, 0.0548], ["Ga", 0.3343, 0.0011, 0.0543], ["Ga", 0.1675, 0.1667, 0.0538], ["Ga", 0.3326, 0.4987, 0.0541], ["Ga", 0.5005, 0.8337, 0.0544], ["Ga", 0.5008, 0.3342, 0.0548], ["Ga", 0.6661, 0.6669, 0.0543], ["Ga", 0.8344, 0.0, 0.0532], ["Ga", 0.6658, 0.1649, 0.0547], ["Ga", 0.8326, 0.5005, 0.0549], ["Ga", 0.0005, 0.8349, 0.0546], ["Ga", 0.9987, 0.3338, 0.0533], ["N", 0.0, 0.5, 0.0676], ["N", 0.1667, 0.8333, 0.0676], ["N", 0.0, 0.0, 0.0676], ["N", 0.1667, 0.3333, 0.0676], ["N", 0.3333, 0.6667, 0.0676], ["N", 0.3333, 0.1667, 0.0676], ["N", 0.5, 0.5, 0.0676], ["N", 0.6667, 0.8333, 0.0676], ["N", 0.5, 0.0, 0.0676], ["N", 0.6667, 0.3333, 0.0676], ["N", 0.8333, 0.6667, 0.0676], ["N", 0.8333, 0.1667, 0.0676], ["Ga", 0.0, 0.5, 0.1085], ["Ga", 0.1667, 0.8333, 0.1085], ["Ga", 0.0, 0.0, 0.1085], ["Ga", 0.1667, 0.3333, 0.1085], ["Ga", 0.3333, 0.6667, 0.1085], ["Ga", 0.3333, 0.1667, 0.1085], ["Ga", 0.5, 0.5, 0.1085], ["Ga", 0.6667, 0.8333, 0.1085], ["Ga", 0.5, 0.0, 0.1085], ["Ga", 0.6667, 0.3333, 0.1085], ["Ga", 0.8333, 0.6667, 0.1085], ["Ga", 0.8333, 0.1667, 0.1085], ["N", 0.1667, 0.6667, 0.1219], ["N", 0.3333, 1.0, 0.1219], ["N", 0.1667, 0.1667, 0.1219], ["N", 0.3333, 0.5, 0.1219], ["N", 0.5, 0.8333, 0.1219], ["N", 0.5, 0.3333, 0.1219], ["N", 0.6667, 0.6667, 0.1219], ["N", 0.8333, 1.0, 0.1219], ["N", 0.6667, 0.1667, 0.1219], ["N", 0.8333, 0.5, 0.1219], ["N", 0.0, 0.8333, 0.1219], ["N", 1.0, 0.3333, 0.1219], ["Ga", 0.1667, 0.6667, 0.1628], ["Ga", 0.3333, 1.0, 0.1628], ["Ga", 0.1667, 0.1667, 0.1628], ["Ga", 0.3333, 0.5, 0.1628], ["Ga", 0.5, 0.8333, 0.1628], ["Ga", 0.5, 0.3333, 0.1628], ["Ga", 0.6667, 0.6667, 0.1628], ["Ga", 0.8333, 1.0, 0.1628], ["Ga", 0.6667, 0.1667, 0.1628], ["Ga", 0.8333, 0.5, 0.1628], ["Ga", 0.0, 0.8333, 0.1628], ["Ga", 1.0, 0.3333, 0.1628], ["N", 0.0, 0.5, 0.1762], ["N", 0.1667, 0.8333, 0.1762], ["N", 0.0, 0.0, 0.1762], ["N", 0.1667, 0.3333, 0.1762], ["N", 0.3333, 0.6667, 0.1762], ["N", 0.3333, 0.1667, 0.1762], ["N", 0.5, 0.5, 0.1762], ["N", 0.6667, 0.8333, 0.1762], ["N", 0.5, 0.0, 0.1762], ["N", 0.6667, 0.3333, 0.1762], ["N", 0.8333, 0.6667, 0.1762], ["N", 0.8333, 0.1667, 0.1762], ["Ga", 0.0, 0.5, 0.2171], ["Ga", 0.1667, 0.8333, 0.2171], ["Ga", 0.0, 0.0, 0.2171], ["Ga", 0.1667, 0.3333, 0.2171], ["Ga", 0.3333, 0.6667, 0.2171], ["Ga", 0.3333, 0.1667, 0.2171], ["Ga", 0.5, 0.5, 0.2171], ["Ga", 0.6667, 0.8333, 0.2171], ["Ga", 0.5, 0.0, 0.2171], ["Ga", 0.6667, 0.3333, 0.2171], ["Ga", 0.8333, 0.6667, 0.2171], ["Ga", 0.8333, 0.1667, 0.2171], ["N", 0.1667, 0.6667, 0.2304], ["N", 0.3333, 1.0, 0.2304], ["N", 0.1667, 0.1667, 0.2304], ["N", 0.3333, 0.5, 0.2304], ["N", 0.5, 0.8333, 0.2304], ["N", 0.5, 0.3333, 0.2304], ["N", 0.6667, 0.6667, 0.2304], ["N", 0.8333, 1.0, 0.2304], ["N", 0.6667, 0.1667, 0.2304], ["N", 0.8333, 0.5, 0.2304], ["N", 0.0, 0.8333, 0.2304], ["N", 1.0, 0.3333, 0.2304], ["H", 0.3333, 1.0, 0.2517], ["H", 0.1667, 0.1667, 0.2517], ["H", 0.3333, 0.5, 0.2517], ["H", 0.5, 0.8333, 0.2517], ["H", 0.6667, 0.6667, 0.2517], ["H", 0.6667, 0.1667, 0.2517], ["H", 0.8333, 0.5, 0.2517], ["H", 0.0, 0.8333, 0.2517], ["H", 1.0, 0.3333, 0.2517], ["O", 0.5149, 0.2174, 0.9085], ["O", 0.1119, 0.6611, 0.9219], ["O", 0.4646, 0.2046, 0.6765], ["Ti", 0.8655, 0.3512, 0.6867], ["Si", 0.8355, 0.7767, 0.8917], ["Ti", 0.8774, 0.0884, 0.8905], ["O", 0.8129, 0.674, 0.8659], ["O", 0.2076, 0.0542, 0.6908], ["Ti", 0.8756, 0.7383, 0.7805], ["O", 0.7204, 0.9127, 0.7012], ["O", 0.831, 0.1929, 0.7056], ["O", 0.9425, 0.5586, 0.9631], ["Si", 0.1581, 0.0159, 0.7893], ["Si", 0.3288, 0.5484, 0.9034], ["O", 0.6986, 0.0582, 0.9063], ["O", 0.9595, 0.068, 0.7247], ["O", 0.6231, 0.3548, 0.6245], ["Ti", 0.5323, 0.3525, 0.8079], ["O", 0.423, 0.7024, 0.9193], ["O", 0.5592, 0.5959, 0.8485], ["O", 0.2744, 0.5678, 0.8194], ["O", 0.8551, 0.9236, 0.8797], ["O", 0.1104, 0.005, 0.6226], ["O", 0.0738, 0.3123, 0.7883], ["Si", 0.2783, 0.167, 0.8446], ["O", 0.3226, 0.5345, 0.6457], ["O", 0.7489, 0.3052, 0.97], ["Si", 0.1174, 0.1729, 0.9428], ["Si", 0.5631, 0.8214, 0.6897], ["Si", 0.0233, 0.2287, 0.652], ["O", 0.3353, 0.3445, 0.6123], ["O", 0.3571, 0.749, 0.6192], ["O", 0.0264, 0.5909, 0.6215], ["Ti", 0.2906, 0.7844, 0.941], ["O", 0.1198, 0.2915, 0.9629], ["O", 0.007, 0.1461, 0.9168], ["Ti", 0.4634, 0.313, 0.9349], ["Ti", 0.6059, 0.1558, 0.8879], ["Si", 0.8588, 0.0646, 0.7002], ["O", 0.1686, 0.0795, 0.8202], ["O", 0.7736, 0.0861, 0.9632], ["O", 0.2718, 0.2264, 0.9296], ["Ti", 0.1676, 0.5928, 0.8497], ["O", 0.6887, 0.2422, 0.6692], ["Si", 0.9353, 0.6318, 0.6421], ["O", 0.308, 0.5676, 0.8702], ["O", 0.4284, 0.4364, 0.8052], ["O", 0.0389, 0.77, 0.6605], ["O", 0.0584, 0.0265, 0.9605], ["O", 0.9685, 0.7986, 0.91], ["O", 0.9311, 0.0851, 0.6694], ["O", 0.2937, 0.6676, 0.9655], ["O", 0.843, 0.857, 0.7606], ["Ti", 0.1587, 0.9565, 0.6567], ["O", 0.0102, 0.4752, 0.8246], ["O", 0.4797, 0.9543, 0.9602], ["O", 0.6506, 0.4952, 0.6974], ["Ti", 0.6366, 0.9698, 0.9436], ["O", 0.4939, 0.6677, 0.7047], ["O", 0.5367, 0.2942, 0.773], ["O", 0.5769, 0.0861, 0.7682], ["O", 0.1716, 0.4641, 0.9161], ["Ti", 0.9978, 0.747, 0.9444], ["Ti", 0.3773, 0.4895, 0.8371], ["O", 0.6923, 0.4699, 0.8271], ["Si", 0.7112, 0.6173, 0.8388], ["Ti", 0.3076, 0.9346, 0.8749], ["Ti", 0.5073, 0.0543, 0.6614], ["Si", 0.4433, 0.6882, 0.6349], ["O", 0.2132, 0.7689, 0.8546], ["O", 0.246, 0.0596, 0.8704], ["O", 0.9924, 0.2067, 0.6182], ["O", 0.4745, 0.4354, 0.6605], ["O", 0.0802, 0.079, 0.7706], ["O", 0.3413, 0.9068, 0.9098], ["Ti", 0.5539, 0.6424, 0.9351], ["Ti", 0.119, 0.4753, 0.7922], ["O", 0.1743, 0.8389, 0.9624], ["O", 0.4874, 0.028, 0.8634], ["O", 0.4171, 0.1233, 0.729], ["O", 0.5406, 0.6645, 0.6119], ["O", 0.8393, 0.4981, 0.6627], ["O", 0.0575, 0.8463, 0.7899], ["Si", 0.9086, 0.4813, 0.7506], ["O", 0.8153, 0.3233, 0.7629], ["O", 0.2802, 0.312, 0.8524], ["O", 0.6851, 0.4498, 0.9356], ["O", 0.5611, 0.7835, 0.6568], ["O", 0.8476, 0.5812, 0.7619], ["O", 0.7345, 0.2918, 0.8661], ["O", 0.8327, 0.6681, 0.6239], ["O", 0.5024, 0.5028, 0.9616], ["Si", 0.9262, 0.0278, 0.7573], ["O", 0.434, 0.214, 0.8323], ["O", 0.9185, 0.1992, 0.8602], ["O", 0.4317, 0.4878, 0.9106], ["O", 0.0658, 0.5469, 0.763], ["O", 0.7622, 0.2029, 0.8111], ["O", 0.5691, 0.0377, 0.6276], ["Si", 0.3571, 0.1745, 0.703], ["O", 0.8212, 0.0815, 0.769], ["Ti", 0.6348, 0.3791, 0.6614], ["Si", 0.3291, 0.3914, 0.6444], ["Si", 0.8065, 0.4244, 0.9465], ["O", 0.895, 0.3935, 0.9224], ["O", 0.8619, 0.7378, 0.965], ["Si", 0.4598, 0.1337, 0.7616], ["O", 0.0312, 0.4956, 0.8764], ["O", 0.3116, 0.0482, 0.7786], ["O", 0.9078, 0.4668, 0.7169], ["O", 0.4999, 0.9284, 0.6879], ["O", 0.3676, 0.3234, 0.7117], ["O", 0.9985, 0.352, 0.6637], ["O", 0.4402, 0.216, 0.9658], ["Si", 0.0487, 0.5011, 0.91], ["Si", 0.745, 0.1707, 0.7769], ["O", 0.3232, 0.9725, 0.6485], ["Ti", 0.8618, 0.3046, 0.8408], ["Ti", 0.4986, 0.4984, 0.6991], ["O", 0.7014, 0.7166, 0.9124], ["O", 0.7773, 0.721, 0.8125], ["O", 0.1859, 0.2706, 0.6575], ["O", 0.625, 0.8068, 0.9599]]}, "structure_after_r2scan": {"lattice_angstrom": [[9.567, 5.524, 0.0], [-9.567, 5.524, 0.0], [0.0, 0.0, 47.861]], "sites_fractional": [["Ga", 0.9997, 0.5074, 0.5868], ["Ga", 0.1673, 0.8399, 0.5837], ["Ga", 0.0059, 0.9971, 0.59], ["Ga", 0.1698, 0.3306, 0.5844], ["Ga", 0.3315, 0.6764, 0.5831], ["Ga", 0.3304, 0.1811, 0.586], ["Ga", 0.4968, 0.5073, 0.5848], ["Ga", 0.6544, 0.8131, 0.5842], ["Ga", 0.5093, 0.0025, 0.5903], ["Ga", 0.6621, 0.3345, 0.5877], ["Ga", 0.8309, 0.6609, 0.5858], ["Ga", 0.8482, 0.1676, 0.5882], ["N", 0.1644, 0.6733, 0.5716], ["N", 0.3399, 0.0098, 0.5766], ["N", 0.1586, 0.1606, 0.5714], ["N", 0.3282, 0.5049, 0.5715], ["N", 0.5049, 0.8416, 0.5716], ["N", 0.4994, 0.3383, 0.5721], ["N", 0.6717, 0.6619, 0.5698], ["N", 0.8309, 0.9893, 0.5761], ["N", 0.6761, 0.1706, 0.5757], ["N", 0.8293, 0.4943, 0.5725], ["N", 0.9979, 0.8305, 0.5728], ["N", 0.0053, 0.3413, 0.5735], ["Ga", 0.1656, 0.6667, 0.5312], ["Ga", 0.3357, 0.0021, 0.5329], ["Ga", 0.165, 0.1651, 0.5314], ["Ga", 0.3327, 0.5004, 0.5313], ["Ga", 0.5015, 0.8356, 0.5315], ["Ga", 0.5009, 0.3346, 0.5319], ["Ga", 0.6678, 0.666, 0.5306], ["Ga", 0.8335, 0.9983, 0.5334], ["Ga", 0.6686, 0.1677, 0.5337], ["Ga", 0.8322, 0.4989, 0.5323], ["Ga", 0.9986, 0.8329, 0.5321], ["Ga", 0.0005, 0.335, 0.5324], ["N", 0.0, 0.5, 0.5186], ["N", 0.1667, 0.8333, 0.5186], ["N", 0.0, 0.0, 0.5186], ["N", 0.1667, 0.3333, 0.5186], ["N", 0.3333, 0.6667, 0.5186], ["N", 0.3333, 0.1667, 0.5186], ["N", 0.5, 0.5, 0.5186], ["N", 0.6667, 0.8333, 0.5186], ["N", 0.5, 0.0, 0.5186], ["N", 0.6667, 0.3333, 0.5186], ["N", 0.8333, 0.6667, 0.5186], ["N", 0.8333, 0.1667, 0.5186], ["Ga", 0.0, 0.5, 0.4777], ["Ga", 0.1667, 0.8333, 0.4777], ["Ga", 0.0, 0.0, 0.4777], ["Ga", 0.1667, 0.3333, 0.4777], ["Ga", 0.3333, 0.6667, 0.4777], ["Ga", 0.3333, 0.1667, 0.4777], ["Ga", 0.5, 0.5, 0.4777], ["Ga", 0.6667, 0.8333, 0.4777], ["Ga", 0.5, 0.0, 0.4777], ["Ga", 0.6667, 0.3333, 0.4777], ["Ga", 0.8333, 0.6667, 0.4777], ["Ga", 0.8333, 0.1667, 0.4777], ["N", 0.1667, 0.6667, 0.4643], ["N", 0.3333, 1.0, 0.4643], ["N", 0.1667, 0.1667, 0.4643], ["N", 0.3333, 0.5, 0.4643], ["N", 0.5, 0.8333, 0.4643], ["N", 0.5, 0.3333, 0.4643], ["N", 0.6667, 0.6667, 0.4643], ["N", 0.8333, 1.0, 0.4643], ["N", 0.6667, 0.1667, 0.4643], ["N", 0.8333, 0.5, 0.4643], ["N", 0.0, 0.8333, 0.4643], ["N", 1.0, 0.3333, 0.4643], ["Ga", 0.1667, 0.6667, 0.4234], ["Ga", 0.3333, 1.0, 0.4234], ["Ga", 0.1667, 0.1667, 0.4234], ["Ga", 0.3333, 0.5, 0.4234], ["Ga", 0.5, 0.8333, 0.4234], ["Ga", 0.5, 0.3333, 0.4234], ["Ga", 0.6667, 0.6667, 0.4234], ["Ga", 0.8333, 1.0, 0.4234], ["Ga", 0.6667, 0.1667, 0.4234], ["Ga", 0.8333, 0.5, 0.4234], ["Ga", 0.0, 0.8333, 0.4234], ["Ga", 1.0, 0.3333, 0.4234], ["N", 0.0, 0.5, 0.4101], ["N", 0.1667, 0.8333, 0.4101], ["N", 0.0, 0.0, 0.4101], ["N", 0.1667, 0.3333, 0.4101], ["N", 0.3333, 0.6667, 0.4101], ["N", 0.3333, 0.1667, 0.4101], ["N", 0.5, 0.5, 0.4101], ["N", 0.6667, 0.8333, 0.4101], ["N", 0.5, 0.0, 0.4101], ["N", 0.6667, 0.3333, 0.4101], ["N", 0.8333, 0.6667, 0.4101], ["N", 0.8333, 0.1667, 0.4101], ["Ga", 0.0, 0.5, 0.3692], ["Ga", 0.1667, 0.8333, 0.3692], ["Ga", 0.0, 0.0, 0.3692], ["Ga", 0.1667, 0.3333, 0.3692], ["Ga", 0.3333, 0.6667, 0.3692], ["Ga", 0.3333, 0.1667, 0.3692], ["Ga", 0.5, 0.5, 0.3692], ["Ga", 0.6667, 0.8333, 0.3692], ["Ga", 0.5, 0.0, 0.3692], ["Ga", 0.6667, 0.3333, 0.3692], ["Ga", 0.8333, 0.6667, 0.3692], ["Ga", 0.8333, 0.1667, 0.3692], ["N", 0.1667, 0.6667, 0.3558], ["N", 0.3333, 1.0, 0.3558], ["N", 0.1667, 0.1667, 0.3558], ["N", 0.3333, 0.5, 0.3558], ["N", 0.5, 0.8333, 0.3558], ["N", 0.5, 0.3333, 0.3558], ["N", 0.6667, 0.6667, 0.3558], ["N", 0.8333, 1.0, 0.3558], ["N", 0.6667, 0.1667, 0.3558], ["N", 0.8333, 0.5, 0.3558], ["N", 0.0, 0.8333, 0.3558], ["N", 1.0, 0.3333, 0.3558], ["H", 0.3333, 1.0, 0.3345], ["H", 0.1667, 0.1667, 0.3345], ["H", 0.3333, 0.5, 0.3345], ["H", 0.5, 0.8333, 0.3345], ["H", 0.6667, 0.6667, 0.3345], ["H", 0.6667, 0.1667, 0.3345], ["H", 0.8333, 0.5, 0.3345], ["H", 0.0, 0.8333, 0.3345], ["H", 1.0, 0.3333, 0.3345], ["Ga", 0.9909, 0.5029, 0.0001], ["Ga", 0.1675, 0.834, 0.0018], ["Ga", 0.0085, 0.0034, 0.9978], ["Ga", 0.1631, 0.3289, 0.9992], ["Ga", 0.3296, 0.6617, 0.0025], ["Ga", 0.3447, 0.171, 0.9994], ["Ga", 0.5009, 0.498, 0.0004], ["Ga", 0.6667, 0.8314, 0.9994], ["Ga", 0.4967, 0.9927, 0.9994], ["Ga", 0.6653, 0.324, 0.0013], ["Ga", 0.8339, 0.6705, 0.0013], ["Ga", 0.826, 0.1662, 0.9984], ["N", 0.1613, 0.6638, 0.0141], ["N", 0.3352, 0.9996, 0.0129], ["N", 0.175, 0.1681, 0.0131], ["N", 0.331, 0.4946, 0.0131], ["N", 0.4997, 0.8293, 0.0137], ["N", 0.5058, 0.3367, 0.0145], ["N", 0.6655, 0.6673, 0.0133], ["N", 0.8374, 0.9991, 0.0119], ["N", 0.6586, 0.154, 0.0149], ["N", 0.8271, 0.5008, 0.0146], ["N", 0.0036, 0.8371, 0.014], ["N", 0.9951, 0.3345, 0.0116], ["Ga", 0.1652, 0.666, 0.0547], ["Ga", 0.3344, 0.0007, 0.0541], ["Ga", 0.1679, 0.1665, 0.0536], ["Ga", 0.3328, 0.4984, 0.0541], ["Ga", 0.5009, 0.8338, 0.0543], ["Ga", 0.5009, 0.3339, 0.0546], ["Ga", 0.6664, 0.667, 0.0542], ["Ga", 0.8344, 0.9998, 0.0531], ["Ga", 0.6657, 0.1645, 0.0547], ["Ga", 0.8324, 0.5003, 0.0547], ["Ga", 0.0006, 0.8348, 0.0543], ["Ga", 0.999, 0.3333, 0.0533], ["N", 0.0, 0.5, 0.0676], ["N", 0.1667, 0.8333, 0.0676], ["N", 0.0, 0.0, 0.0676], ["N", 0.1667, 0.3333, 0.0676], ["N", 0.3333, 0.6667, 0.0676], ["N", 0.3333, 0.1667, 0.0676], ["N", 0.5, 0.5, 0.0676], ["N", 0.6667, 0.8333, 0.0676], ["N", 0.5, 0.0, 0.0676], ["N", 0.6667, 0.3333, 0.0676], ["N", 0.8333, 0.6667, 0.0676], ["N", 0.8333, 0.1667, 0.0676], ["Ga", 0.0, 0.5, 0.1085], ["Ga", 0.1667, 0.8333, 0.1085], ["Ga", 0.0, 0.0, 0.1085], ["Ga", 0.1667, 0.3333, 0.1085], ["Ga", 0.3333, 0.6667, 0.1085], ["Ga", 0.3333, 0.1667, 0.1085], ["Ga", 0.5, 0.5, 0.1085], ["Ga", 0.6667, 0.8333, 0.1085], ["Ga", 0.5, 0.0, 0.1085], ["Ga", 0.6667, 0.3333, 0.1085], ["Ga", 0.8333, 0.6667, 0.1085], ["Ga", 0.8333, 0.1667, 0.1085], ["N", 0.1667, 0.6667, 0.1219], ["N", 0.3333, 1.0, 0.1219], ["N", 0.1667, 0.1667, 0.1219], ["N", 0.3333, 0.5, 0.1219], ["N", 0.5, 0.8333, 0.1219], ["N", 0.5, 0.3333, 0.1219], ["N", 0.6667, 0.6667, 0.1219], ["N", 0.8333, 1.0, 0.1219], ["N", 0.6667, 0.1667, 0.1219], ["N", 0.8333, 0.5, 0.1219], ["N", 0.0, 0.8333, 0.1219], ["N", 1.0, 0.3333, 0.1219], ["Ga", 0.1667, 0.6667, 0.1628], ["Ga", 0.3333, 1.0, 0.1628], ["Ga", 0.1667, 0.1667, 0.1628], ["Ga", 0.3333, 0.5, 0.1628], ["Ga", 0.5, 0.8333, 0.1628], ["Ga", 0.5, 0.3333, 0.1628], ["Ga", 0.6667, 0.6667, 0.1628], ["Ga", 0.8333, 1.0, 0.1628], ["Ga", 0.6667, 0.1667, 0.1628], ["Ga", 0.8333, 0.5, 0.1628], ["Ga", 0.0, 0.8333, 0.1628], ["Ga", 1.0, 0.3333, 0.1628], ["N", 0.0, 0.5, 0.1762], ["N", 0.1667, 0.8333, 0.1762], ["N", 0.0, 0.0, 0.1762], ["N", 0.1667, 0.3333, 0.1762], ["N", 0.3333, 0.6667, 0.1762], ["N", 0.3333, 0.1667, 0.1762], ["N", 0.5, 0.5, 0.1762], ["N", 0.6667, 0.8333, 0.1762], ["N", 0.5, 0.0, 0.1762], ["N", 0.6667, 0.3333, 0.1762], ["N", 0.8333, 0.6667, 0.1762], ["N", 0.8333, 0.1667, 0.1762], ["Ga", 0.0, 0.5, 0.2171], ["Ga", 0.1667, 0.8333, 0.2171], ["Ga", 0.0, 0.0, 0.2171], ["Ga", 0.1667, 0.3333, 0.2171], ["Ga", 0.3333, 0.6667, 0.2171], ["Ga", 0.3333, 0.1667, 0.2171], ["Ga", 0.5, 0.5, 0.2171], ["Ga", 0.6667, 0.8333, 0.2171], ["Ga", 0.5, 0.0, 0.2171], ["Ga", 0.6667, 0.3333, 0.2171], ["Ga", 0.8333, 0.6667, 0.2171], ["Ga", 0.8333, 0.1667, 0.2171], ["N", 0.1667, 0.6667, 0.2304], ["N", 0.3333, 1.0, 0.2304], ["N", 0.1667, 0.1667, 0.2304], ["N", 0.3333, 0.5, 0.2304], ["N", 0.5, 0.8333, 0.2304], ["N", 0.5, 0.3333, 0.2304], ["N", 0.6667, 0.6667, 0.2304], ["N", 0.8333, 1.0, 0.2304], ["N", 0.6667, 0.1667, 0.2304], ["N", 0.8333, 0.5, 0.2304], ["N", 0.0, 0.8333, 0.2304], ["N", 1.0, 0.3333, 0.2304], ["H", 0.3333, 1.0, 0.2517], ["H", 0.1667, 0.1667, 0.2517], ["H", 0.3333, 0.5, 0.2517], ["H", 0.5, 0.8333, 0.2517], ["H", 0.6667, 0.6667, 0.2517], ["H", 0.6667, 0.1667, 0.2517], ["H", 0.8333, 0.5, 0.2517], ["H", 0.0, 0.8333, 0.2517], ["H", 1.0, 0.3333, 0.2517], ["O", 0.5248, 0.2082, 0.9071], ["O", 0.1203, 0.6485, 0.9234], ["O", 0.433, 0.1799, 0.6736], ["Ti", 0.8418, 0.3253, 0.6872], ["Si", 0.8345, 0.7561, 0.8912], ["Ti", 0.8827, 0.074, 0.89], ["O", 0.8047, 0.6536, 0.8648], ["O", 0.1802, 0.0279, 0.6901], ["Ti", 0.8656, 0.7138, 0.7794], ["O", 0.6989, 0.8866, 0.7017], ["O", 0.8062, 0.1654, 0.7055], ["O", 0.9458, 0.5474, 0.9627], ["Si", 0.1398, 0.9994, 0.7881], ["Si", 0.3342, 0.5358, 0.9024], ["O", 0.7078, 0.0514, 0.9056], ["O", 0.9402, 0.0443, 0.7243], ["O", 0.6063, 0.3339, 0.6243], ["Ti", 0.5257, 0.3307, 0.8051], ["O", 0.4251, 0.6897, 0.918], ["O", 0.5534, 0.581, 0.8467], ["O", 0.2536, 0.5261, 0.8183], ["O", 0.8609, 0.9073, 0.8805], ["O", 0.0945, 0.9837, 0.6225], ["O", 0.9908, 0.259, 0.8038], ["Si", 0.2772, 0.1445, 0.8429], ["O", 0.3043, 0.5142, 0.6431], ["O", 0.7539, 0.2968, 0.9705], ["Si", 0.1237, 0.1703, 0.9424], ["Si", 0.541, 0.7955, 0.6904], ["Si", 0.0009, 0.2052, 0.6522], ["O", 0.3165, 0.3232, 0.6122], ["O", 0.3506, 0.7373, 0.6194], ["O", 0.0073, 0.5635, 0.6227], ["Ti", 0.2965, 0.7779, 0.9411], ["O", 0.1304, 0.2919, 0.9623], ["O", 0.014, 0.1425, 0.9162], ["Ti", 0.4701, 0.3003, 0.9337], ["Ti", 0.6244, 0.1544, 0.8858], ["Si", 0.8366, 0.039, 0.7001], ["O", 0.1592, 0.0619, 0.8193], ["O", 0.781, 0.0831, 0.9627], ["O", 0.2775, 0.2178, 0.9293], ["Ti", 0.1671, 0.5791, 0.8497], ["O", 0.6603, 0.219, 0.6713], ["Si", 0.9148, 0.6061, 0.6424], ["O", 0.309, 0.5506, 0.8691], ["O", 0.4195, 0.412, 0.804], ["O", 0.0166, 0.7444, 0.6609], ["O", 0.0612, 0.0251, 0.9605], ["O", 0.9669, 0.7703, 0.9086], ["O", 0.9087, 0.0605, 0.6693], ["O", 0.307, 0.6624, 0.965], ["O", 0.8267, 0.8259, 0.7584], ["Ti", 0.1368, 0.9296, 0.6563], ["O", 0.9979, 0.4684, 0.8252], ["O", 0.4863, 0.952, 0.9598], ["O", 0.624, 0.4654, 0.6977], ["Ti", 0.6437, 0.9676, 0.9431], ["O", 0.4694, 0.6418, 0.7054], ["O", 0.5242, 0.2741, 0.7693], ["O", 0.5466, 0.0532, 0.7653], ["O", 0.1778, 0.4498, 0.9156], ["Ti", 0.9998, 0.7317, 0.9439], ["Ti", 0.3718, 0.4657, 0.8365], ["O", 0.6812, 0.4511, 0.8251], ["Si", 0.7041, 0.5984, 0.8375], ["Ti", 0.3229, 0.923, 0.8737], ["Ti", 0.4835, 0.0296, 0.6614], ["Si", 0.4313, 0.6694, 0.6345], ["O", 0.232, 0.76, 0.8521], ["O", 0.2502, 0.0383, 0.8684], ["O", 0.9699, 0.1828, 0.6187], ["O", 0.4527, 0.4155, 0.6605], ["O", 0.0516, 0.06, 0.7718], ["O", 0.3463, 0.8923, 0.909], ["Ti", 0.5561, 0.6334, 0.9351], ["Ti", 0.0879, 0.433, 0.7962], ["O", 0.1771, 0.8301, 0.9619], ["O", 0.5026, 0.0193, 0.8629], ["O", 0.399, 0.1005, 0.7258], ["O", 0.5351, 0.6544, 0.6118], ["O", 0.8157, 0.4738, 0.663], ["O", 0.0463, 0.8293, 0.7879], ["Si", 0.8911, 0.4447, 0.7509], ["O", 0.7881, 0.2857, 0.7613], ["O", 0.2836, 0.2904, 0.8521], ["O", 0.6891, 0.4364, 0.9353], ["O", 0.5441, 0.7563, 0.6578], ["O", 0.8424, 0.552, 0.7632], ["O", 0.7496, 0.2771, 0.8621], ["O", 0.8161, 0.6447, 0.6235], ["O", 0.5086, 0.4976, 0.9616], ["Si", 0.8999, 0.9959, 0.7564], ["O", 0.4277, 0.1874, 0.8284], ["O", 0.9196, 0.1733, 0.8584], ["O", 0.4381, 0.477, 0.9099], ["O", 0.0456, 0.4908, 0.7639], ["O", 0.72, 0.1584, 0.8093], ["O", 0.5532, 0.0248, 0.6279], ["Si", 0.3313, 0.1498, 0.7011], ["O", 0.7893, 0.0435, 0.7673], ["Ti", 0.6111, 0.3557, 0.6614], ["Si", 0.3079, 0.3702, 0.6441], ["Si", 0.8113, 0.4123, 0.9462], ["O", 0.9012, 0.3818, 0.9224], ["O", 0.8658, 0.7276, 0.9641], ["Si", 0.4395, 0.1127, 0.7586], ["O", 0.0431, 0.4984, 0.8775], ["O", 0.2899, 0.0365, 0.775], ["O", 0.8956, 0.4437, 0.7172], ["O", 0.4782, 0.9024, 0.6876], ["O", 0.3389, 0.2961, 0.7107], ["O", 0.973, 0.3265, 0.6638], ["O", 0.4471, 0.2087, 0.9655], ["Si", 0.0571, 0.4905, 0.9109], ["Si", 0.7121, 0.1323, 0.7753], ["O", 0.2997, 0.941, 0.6485], ["Ti", 0.8612, 0.2634, 0.834], ["Ti", 0.4733, 0.4723, 0.6994], ["O", 0.7033, 0.7007, 0.9123], ["O", 0.7739, 0.705, 0.8115], ["O", 0.1649, 0.2518, 0.6577], ["O", 0.6292, 0.8031, 0.9592]]}, "definitions": "The barrier for holes is the channel's valence edge less the insulator's, and that for electrons is the insulator's conduction edge less the channel's. By our own rule, the glass's valence edge passes over one filled level for every 20 anions, which in oxides usually puts it 0.2 to 0.7 eV under the highest, and with nitrogen can put it further. Its conduction edge passes over up to as many empty levels that are spread over fewer than ten atoms.", "run_times": ["r²SCAN and HSE06 on the channel's crystal (4 atoms): 11 s on 16 vCPUs (Intel Xeon).", "melt, quench and vibrations of the glass with PET-MAD, 6 runs (108 atoms): 1,523 to 1,794 s each on 4 vCPUs (AMD EPYC).", "r²SCAN relaxation of the glass in the DFT code, 6 runs (108 atoms): 120 to 545 s each on 16 vCPUs (AMD EPYC, Intel Xeon).", "levels of the glass in the DFT code, once with HSE06 and twice with dielectric-dependent PBE0, 6 runs (108 atoms): 301 to 599 s each on 16 vCPUs (AMD EPYC, Intel Xeon).", "melt and quench of the insulator on the channel with PET-MAD, 10 runs (291 atoms): 601 to 1,738 s each on 16 vCPUs (AMD EPYC, Intel Xeon).", "r²SCAN relaxation of the stack in the DFT code, 10 runs (381 atoms): 398 to 721 s each on 16 vCPUs (AMD EPYC, Intel Xeon)."]}